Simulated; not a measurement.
{"formula": "IrSbTe", "space_group": "P2_13", "property": "point defect", "of": {"defect": "Sb vacancy"}, "method": {"name": "r²SCAN supercell at one k-point, searched from several starting structures in PBEsol, corrected for its size, and set against HSE06's band edges", "program": "VASP 6.6.1, with our DFT code for the band edges and the permittivity, and pydefect 0.10.1 for the correction", "known_error": "This sort of defect wasn't checked systematically, but donors' levels deeper than 0.1 eV were 0.4 eV from measured ones on average, and anion vacancies' 0.6 eV; formation energies were 0.5 eV off for Schottky and Frenkel pairs, nearly all in halides, and a like calculation of neutral oxygen vacancies was 0.8 eV off."}, "notes": ["This method has missed carriers that trap themselves on low-spin Co in its oxides, so it may miss one on Ir here, and a level near a band edge may in truth be deeper."], "caution": "Some of these results are doubtful; see the notes after them.", "values": {"host_band_gap_eV": 1.26, "stable_charges": [1, 0, -1], "further_charges_may_be_stable": true, "transition_levels": [{"charges": "+1/0", "above_valence_band_eV": 0.61, "below_conduction_band_eV": 0.65}, {"charges": "0/-1", "above_valence_band_eV": 1.04, "below_conduction_band_eV": 0.22}], "formation_energy_with_fermi_level_at_valence_band_top_eV": {"+1": 2.67, "0": 3.29, "-1": 4.32}, "formation_energy_with_fermi_level_in_mid_gap_eV": 3.29, "growth_for_these_energies": {"favours_the_defect": "most", "chemical_potentials_from_elements_at_0_K_eV": {"Sb": -0.92}, "in_equilibrium_with": ["elemental Ir", "solid IrTe₂ from the Materials Project"]}, "opposite_growth": {"chemical_potentials_from_elements_at_0_K_eV": {"Sb": -0.14}, "in_equilibrium_with": ["solid IrSb₃ from the Materials Project", "solid Sb₂Te₃ from the Materials Project"], "adds_to_formation_energy_eV": 0.77}, "unpaired_electrons": {"+1": 0, "0": 1, "-1": 0}, "capture_of_a_carrier": {"charge_before": 1, "captures": "electron", "zero_phonon_line_eV": 0.65, "relaxation_energy_eV": 0.05, "mean_phonon_energy_meV": null, "huang_rhys_factor": null, "classical_barrier_to_nonradiative_capture_eV": null, "emission_peak_if_radiative_eV": 0.6, "emission_width_at_300_K_eV": 0.12}}, "structure": {"cell": {"a": 6.448}, "sites": [["Ir", "4a", 0.0021, 0.0021, 0.0021], ["Sb", "4a", 0.6268, 0.6268, 0.6268], ["Te", "4a", 0.3749, 0.3749, 0.3749]], "relaxed_in": "r²SCAN", "starting_structure": "a calculated one from the Materials Project"}, "ground_state": {"method": "r²SCAN", "program": "our DFT code", "energy_above_hull_meV_per_atom": 0, "magnetic_order": "none"}, "notes_on_the_results": {"notes": ["Charges from +3 to −3 were calculated, in a supercell of 48 atoms whose images lie 11.2 Å apart. There, at one mean-value k-point, away from Γ, VASP relaxed 22 defect structures with PBEsol, and then, with r²SCAN, the best at each charge that the defect held. A relaxation stops, often at its first step in the second functional, once it is predicted to gain under 4 meV more in the first or 8 meV in the second, and that gain is counted. One that runs out of steps may have up to 50 meV left. The size correction (after Kumagai and Oba) uses a static permittivity of 23.", "Aligned by the mean electrostatic potential, HSE06's valence-band top lies 0.24 eV below r²SCAN's, and its conduction-band bottom 0.09 eV above r²SCAN's, whose gap is 0.93 eV with the supercell's settings. These values leave out spin–orbit coupling, which narrows the ground state's gap by 0.03 eV. Unless it is said below, a deep level stays put while those edges move, so its depth changes by that edge's shift.", "At a charge of −1 the electron has a wide orbital made of the band's own states, so that electron's energy is counted from the conduction-band bottom, and moves with it from r²SCAN to HSE06.", "At a charge of +1, its 3 nearest Ir (at first 2.66 Å away) move about 0.15 Å outwards, and its nearest Te (at first 2.81 Å away) moves about 0.35 Å inwards. At a charge of 0, with one unpaired electron and 54% of the atoms' spin on three Ir, its 3 nearest Ir (at first 2.66 Å away) move about 0.1 Å outwards, and its nearest Te (at first 2.81 Å away) moves about 0.3 Å inwards. At a charge of −1, its 3 nearest Ir (at first 2.66 Å away) move about 0.1 Å outwards, and its nearest Te (at first 2.81 Å away) moves about 0.25 Å inwards.", "At a charge of +1 the defect can capture an electron from the conduction-band bottom, which frees 0.65 eV. The atoms then move, by 1.3 amu^½ Å in mass-weighted distance, and give 0.05 eV to phonons, so the emission peaks at 0.60 eV. Of that relaxation, 0.02 eV is the correction for the cell's size, mostly for the ions' polarisation beyond it. The motion and its forces are only those within the cell. They relax too little within the cell for the phonons' energy to be told from noise, but by a classical estimate the band is 0.12 eV wide at half its height at 300 K. As it came, that energy is 17 meV, for a Huang–Rhys factor of 3.0, which is only for information. The two states' parabolas cross 1.8 eV up, which is the classical barrier to capture without light. Any error in HSE06's gap passes into these energies. With so little relaxation the barrier can't be told from noise either. In our tests in GaN, this method's emission peaks were 0.15 to 0.9 eV too low.", "These further numbers aren't settled. A state at a charge of −2 isn't counted, since a carrier is too loosely held for this method to be trusted on its energy. If it is counted, then by r²SCAN's own states, at +3, +2, +1, 0, −1, −2 and −3, (−1/−2) lies 0.10 eV below the conduction-band bottom. A carrier in a wide orbital is counted from its band edge there, and moves with it from r²SCAN to HSE06. The energy of so spread an electron depends on the cell. At its one k-point, the perfect crystal's lowest empty level lies 0.19 eV above the conduction-band bottom.", "These numbers aren't settled, and are only for information. With the Fermi level at the valence-band top, the formation energy came out at 3.73 eV at a charge of +3 and 3.38 eV at +2.", "With the Fermi level at the valence-band top, the formation energy is 6.93 eV at a charge of −3. By these runs that charge is never stable, and in a larger cell the defect may not keep it.", "Another form of this crystal is 4 meV per atom lower, so this one may be unstable to a distortion that this supercell can't hold.", "The remaining notes are on the crystal's structure and ground state.", "Without spin–orbit coupling, a narrow gap in r²SCAN of a compound of Sb, Te, Hg or Tl can be too wide as well as too narrow."]}, "run_times": {"this_property": ["Our DFT code, r²SCAN single point (12 atoms, 32 k-points): 9 s on 4 vCPUs (AMD EPYC).", "Our DFT code, HSE06 single point with band energies (12 atoms, 54 k-points, bands at 3 k-points): 92 s on 16 vCPUs (AMD EPYC).", "Our DFT code, r²SCAN single point with band energies (12 atoms, 5×5×5 k-mesh, bands at 4 k-points): 13 s on 4 vCPUs (AMD EPYC).", "Our DFT code, r²SCAN DFPT Γ-point phonons, permittivity and Born charges with their ground state (12 atoms, 5×5×5 k-mesh, further k-points of its own for the field's response): 53 s on 16 vCPUs (AMD EPYC).", "pydefect, finite-size charge corrections, 27 runs: 2 to 4 s each on 4 vCPUs, summing to 74 s.", "Its runs, timed or not, include those on the perfect crystal, and any on an element, but not those behind its hull of competing phases."]}}